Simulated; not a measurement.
{"material": "amorphous SiO₂/largely crystalline HfO₂ with an oxide layer of 75% Nb and 25% Ge", "family": "dipole layers between amorphous silica and largely crystalline hafnia", "design": {"dopant": "Ge", "codopant": "Nb", "share": 75}, "added_cations_1e14_per_cm2": {"Ge": 1.81, "Nb": 5.44}, "method": "Learned potentials made this structure. NEP89 quenched the two films, and PET-MAD relaxed them, and then, with every mass set to 25 u, melted the middle of the stack at 5000 K, held it at 3200 K for 4.5 ps, cooled it to 1400 K in 9 ps and then to 100 K, and relaxed it. r²SCAN at 500 eV (PAW, Γ point, dipole correction) then relaxed it for up to 12 steps, towards 0.12 eV/Å. Atoms tagged 0 stayed where the potentials put them, and those tagged 2 moved as one body. The undoped stacks' and crystalline oxides' values were calculated beforehand in the DFT code, with the same PAW files. A threshold shift is the vacuum step of a blank, which is the same stack with a layer of HfO₂, less this stack's.", "check_against_measurements": "This method missed its check: for six elements, differences between mean shifts were 0.32 V off, where 0.25 was allowed and predicting no change gives 0.44. That supports a large change's direction, and not its size. The other quantities are unchecked. No measured shift was compared for Ge. No measured shift was compared for Nb.", "limits": "There is no silicon channel, gate metal or fixed charge, and the layer was put at the interface by hand. The potentials have no explicit long-range electrostatics. PET-MAD's energies favour large dipoles more than r²SCAN's do, so it probably exaggerates differences between layers. The slab's free faces can set its gap. The melt's height is fixed by an assumed volume for each oxide, which the added thickness mostly repeats.", "note": "This is one small glass. Its step scatters from glass to glass by 0.6 to 1.2 V, depending on the layer, so only the mean of many is a prediction. A state's shares are as the DFT code divides it among the atoms, and another division would give other shares.", "zero_of_the_shifts": "The blank only adds HfO₂ to HfO₂, which should shift nothing, yet its vacuum step lies 0.26 ± 0.05 V from that of the stack with no layer, for an unknown cause. So the zero of these shifts is unsure by about that much, and those from the blank were mostly more negative than the measured ones. This layer's mean shift is negative from the blank and positive from the stack with no layer, so the calculation doesn't show which way it moves a threshold.", "threshold_shift_of_all_cells_V": {"mean": -0.16, "standard_error": 0.061, "cells": 126, "mean_from_the_stack_with_no_layer": 0.1}, "r2SCAN": {"vacuum_step_hafnia_less_silica_eV": -1.768, "slab_gap_eV": 3.621, "highest_filled_state_shares": {"O": 0.95, "Si": 0.0, "Hf": 0.04, "Nb": 0.01, "Ge": 0.0}, "lowest_empty_state_shares": {"O": 0.33, "Si": 0.01, "Hf": 0.02, "Nb": 0.62, "Ge": 0.02}, "threshold_shift_V": 0.088, "largest_force_left_eV_per_angstrom": 0.092, "dopants": {"Ge": {"effective_coordination_number": 3.99, "oxygen_bond_angstrom": 1.785, "share_of_its_oxygens_on_Si": 0.25, "share_of_its_oxygens_on_Hf": 0.38}, "Nb": {"effective_coordination_number": 4.49, "oxygen_bond_angstrom": 1.899, "share_of_its_oxygens_on_Si": 0.25, "share_of_its_oxygens_on_Hf": 0.42}}, "Si_O_Si_bridges": 44, "oxygens_on_one_Si": 8, "O_O_bonds": 0}, "structure_from_the_learned_potentials": {"cell_angstrom": [10.5, 10.5, 30.0], "elements": "O O Si O O Si O Si Si O O O Si O O O O O O O O O O Si O O O O O Si Si O Si Si O O O O Si O O O O Si Si O Si Si Si O O Si Si O Si O O O Si O O O Si O Si O O Si O O O Si O O Hf O O O Hf O Hf O O O O O O Hf O O Hf O O O O O Hf O Hf O Hf O Hf O Hf Hf O Hf Hf Hf O Hf O O Hf O O Hf O Hf O Hf O O O O O O O O Hf Hf O Hf O O O O Hf O Hf O O O Nb O Nb O Ge Nb Nb O O O O Nb Ge O O O O O O O O O O O Nb O O", "tags": "101110010000011110111100011001100101111000100010100000101101001000011010121221211211122112111121122211222212222121212122112212211112111222211212111111111111111111111111111", "positions_angstrom": [[6.587, 7.531, 11.291], [4.267, 9.809, 8.922], [1.66, 0.797, 11.913], [9.916, 2.732, 14.092], [10.429, 4.967, 11.832], [1.011, 0.326, 6.874], [6.202, 9.382, 7.001], [7.702, 0.097, 11.966], [4.406, 6.244, 7.343], [1.91, 1.123, 5.773], [3.037, 5.492, 7.734], [6.726, 3.792, 5.314], [10.164, 8.204, 6.762], [1.118, 6.446, 10.094], [8.894, 0.775, 12.797], [1.132, 9.741, 12.183], [8.606, 3.078, 11.707], [7.624, 4.59, 7.732], [2.58, 8.674, 10.386], [6.443, 7.263, 13.913], [0.503, 1.906, 11.785], [2.5, 0.757, 10.509], [8.337, 10.475, 7.992], [10.288, 6.881, 9.303], [7.386, 8.302, 9.04], [1.646, 4.013, 9.47], [8.413, 9.502, 11.017], [5.408, 3.419, 7.595], [9.9, 5.67, 8.297], [2.348, 8.638, 11.998], [3.201, 10.388, 14.067], [10.489, 1.35, 7.58], [3.357, 1.663, 6.3], [1.262, 4.967, 10.771], [8.288, 2.269, 6.66], [7.59, 2.526, 15.822], [2.523, 4.746, 11.765], [4.518, 0.229, 14.861], [7.881, 8.079, 10.518], [9.252, 4.658, 5.81], [2.946, 2.609, 7.581], [0.332, 9.541, 6.149], [2.57, 1.146, 13.222], [2.288, 4.052, 7.909], [7.985, 3.82, 6.341], [8.599, 2.178, 9.296], [7.621, 2.56, 10.523], [4.647, 9.438, 7.381], [2.763, 10.025, 9.473], [0.233, 6.815, 6.127], [1.908, 10.267, 8.099], [6.268, 4.406, 8.585], [8.918, 1.454, 7.898], [4.84, 5.424, 5.977], [3.188, 5.813, 12.779], [10.433, 8.205, 8.376], [2.239, 7.134, 12.584], [6.56, 3.698, 10.013], [7.622, 9.087, 7.655], [9.126, 7.037, 10.436], [4.16, 0.255, 6.527], [5.475, 5.844, 8.552], [9.63, 2.185, 12.611], [4.175, 7.852, 7.133], [10.364, 5.351, 6.765], [8.543, 8.26, 6.602], [1.026, 4.237, 6.908], [6.268, 6.496, 12.487], [4.744, 5.984, 12.35], [4.233, 2.712, 5.383], [6.922, 1.174, 11.023], [5.255, 3.833, 5.999], [8.362, 4.814, 17.25], [6.768, 0.729, 24.626], [7.147, 2.628, 20.514], [6.771, 4.228, 24.636], [1.516, 0.727, 24.627], [7.069, 10.276, 15.581], [2.812, 9.469, 24.258], [8.23, 4.471, 20.265], [7.168, 6.169, 20.597], [9.538, 2.477, 22.867], [0.404, 0.679, 20.922], [5.916, 5.893, 18.901], [8.263, 0.738, 20.748], [9.209, 7.729, 24.679], [6.816, 5.975, 22.674], [4.334, 4.272, 19.437], [0.361, 4.158, 20.902], [6.812, 9.478, 22.669], [1.586, 5.784, 20.607], [0.214, 6.012, 19.003], [0.451, 2.379, 19.054], [5.535, 7.607, 20.981], [6.817, 2.485, 22.672], [5.589, 9.533, 19.311], [9.638, 0.758, 19.157], [1.564, 5.973, 22.674], [2.814, 2.472, 24.26], [6.768, 7.73, 24.628], [7.167, 9.558, 20.632], [5.727, 4.317, 21.045], [8.064, 9.475, 24.253], [4.284, 9.471, 22.867], [0.15, 0.726, 23.153], [8.065, 2.475, 24.257], [2.906, 8.841, 19.208], [8.065, 5.976, 24.26], [2.813, 5.97, 24.262], [0.15, 7.726, 23.154], [3.958, 7.723, 24.685], [4.572, 0.97, 19.308], [3.962, 4.221, 24.686], [5.728, 2.674, 19.118], [5.398, 7.723, 23.157], [7.711, 7.943, 16.145], [4.287, 5.973, 22.874], [9.695, 4.02, 18.782], [1.516, 7.722, 24.63], [0.153, 4.226, 23.157], [8.446, 2.386, 18.872], [1.589, 9.471, 20.55], [9.209, 0.723, 24.678], [9.536, 9.477, 22.861], [5.362, 0.559, 17.386], [3.957, 0.718, 24.68], [1.567, 2.482, 22.673], [2.045, 9.856, 15.141], [7.955, 9.946, 18.496], [9.575, 9.462, 14.771], [4.527, 7.716, 19.199], [5.404, 4.225, 23.161], [2.902, 4.12, 20.876], [1.826, 2.389, 20.518], [10.388, 0.356, 17.19], [4.289, 2.475, 22.873], [1.563, 9.474, 22.671], [9.212, 4.224, 24.68], [5.398, 0.723, 23.155], [0.886, 7.637, 21.099], [7.04, 6.299, 17.16], [1.52, 4.225, 24.635], [2.94, 0.607, 20.578], [9.537, 5.976, 22.87], [9.091, 3.628, 15.598], [10.413, 3.523, 16.839], [6.536, 9.608, 17.294], [0.156, 7.949, 16.984], [9.972, 7.592, 18.589], [4.235, 4.574, 15.758], [0.371, 9.567, 16.014], [7.426, 5.35, 12.363], [6.914, 9.727, 13.083], [5.494, 7.94, 17.369], [3.261, 2.524, 19.006], [5.998, 1.498, 15.097], [9.11, 5.709, 12.801], [8.289, 7.087, 18.64], [3.307, 6.18, 19.634], [8.146, 7.871, 20.98], [3.539, 9.254, 12.934], [3.683, 4.79, 17.464], [4.583, 2.797, 15.624], [6.237, 2.022, 13.491], [5.718, 0.89, 21.008], [5.891, 5.342, 15.79], [9.153, 5.202, 14.499], [10.385, 9.169, 19.335], [7.822, 8.537, 14.29], [8.994, 7.471, 13.175], [3.16, 5.314, 14.329]]}, "structure_after_r2SCAN": {"cell_angstrom": [10.5, 10.5, 30.0], "elements": "O O Si O O Si O Si Si O O O Si O O O O O O O O O O Si O O O O O Si Si O Si Si O O O O Si O O O O Si Si O Si Si Si O O Si Si O Si O O O Si O O O Si O Si O O Si O O O Si O O Hf O O O Hf O Hf O O O O O O Hf O O Hf O O O O O Hf O Hf O Hf O Hf O Hf Hf O Hf Hf Hf O Hf O O Hf O O Hf O Hf O Hf O O O O O O O O Hf Hf O Hf O O O O Hf O Hf O O O Nb O Nb O Ge Nb Nb O O O O Nb Ge O O O O O O O O O O O Nb O O", "tags": "101110010000011110111100011001100101111000100010100000101101001000011010121221211211122112111121122211222212222121212122112212211112111222211212111111111111111111111111111", "positions_angstrom": [[6.707, 7.685, 11.383], [4.267, 9.809, 8.922], [1.895, 0.978, 11.914], [10.056, 2.851, 14.016], [10.616, 5.041, 11.894], [1.011, 0.326, 6.874], [6.202, 9.382, 7.001], [7.943, 0.192, 11.899], [4.406, 6.244, 7.343], [1.91, 1.123, 5.773], [3.037, 5.492, 7.734], [6.726, 3.792, 5.314], [10.164, 8.204, 6.762], [1.152, 6.506, 10.072], [9.225, 0.87, 12.575], [1.357, 9.946, 12.289], [8.774, 3.206, 11.62], [7.624, 4.59, 7.732], [2.564, 8.75, 10.413], [6.764, 7.452, 14.003], [0.789, 2.144, 11.795], [2.611, 0.848, 10.451], [8.337, 10.475, 7.992], [10.288, 6.881, 9.303], [7.386, 8.302, 9.04], [1.73, 4.062, 9.508], [8.552, 9.583, 10.898], [5.408, 3.419, 7.595], [9.9, 5.67, 8.297], [2.518, 8.794, 12.038], [3.579, 10.563, 13.957], [10.489, 1.35, 7.58], [3.357, 1.663, 6.3], [1.41, 5.065, 10.79], [8.288, 2.269, 6.66], [7.939, 2.65, 15.957], [2.721, 4.971, 11.752], [4.925, 0.41, 14.706], [7.952, 8.153, 10.501], [9.252, 4.658, 5.81], [2.946, 2.609, 7.581], [0.332, 9.541, 6.149], [2.914, 1.327, 13.142], [2.288, 4.052, 7.909], [7.985, 3.82, 6.341], [8.599, 2.178, 9.296], [7.694, 2.645, 10.538], [4.647, 9.438, 7.381], [2.776, 10.067, 9.465], [0.233, 6.815, 6.127], [1.908, 10.267, 8.099], [6.268, 4.406, 8.585], [8.918, 1.454, 7.898], [4.84, 5.424, 5.977], [3.366, 5.973, 12.854], [10.433, 8.205, 8.376], [2.426, 7.316, 12.702], [6.595, 3.745, 10.03], [7.622, 9.087, 7.655], [9.144, 7.046, 10.443], [4.16, 0.255, 6.527], [5.475, 5.844, 8.552], [9.841, 2.345, 12.506], [4.175, 7.852, 7.133], [10.364, 5.351, 6.765], [8.543, 8.26, 6.602], [1.026, 4.237, 6.908], [6.472, 6.664, 12.606], [4.945, 6.161, 12.513], [4.233, 2.712, 5.383], [7.027, 1.266, 11.095], [5.255, 3.833, 5.999], [8.823, 4.936, 17.256], [7.416, 0.857, 24.586], [7.731, 2.75, 20.469], [7.419, 4.356, 24.596], [2.165, 0.854, 24.587], [7.493, 10.417, 15.549], [3.46, 9.597, 24.218], [8.824, 4.595, 20.229], [7.775, 6.303, 20.535], [10.186, 2.604, 22.827], [1.005, 0.818, 20.87], [6.46, 6.012, 18.858], [8.868, 0.856, 20.701], [9.857, 7.856, 24.639], [7.464, 6.103, 22.634], [4.91, 4.398, 19.404], [0.972, 4.29, 20.878], [7.461, 9.606, 22.629], [2.16, 5.926, 20.563], [0.759, 6.165, 18.958], [1.027, 2.525, 18.994], [6.166, 7.748, 20.942], [7.465, 2.613, 22.632], [6.186, 9.659, 19.277], [10.222, 0.898, 19.095], [2.213, 6.1, 22.634], [3.463, 2.6, 24.22], [7.417, 7.858, 24.588], [7.782, 9.674, 20.587], [6.334, 4.441, 21.004], [8.712, 9.603, 24.213], [4.933, 9.599, 22.827], [0.799, 0.854, 23.113], [8.713, 2.602, 24.217], [3.508, 9.004, 19.193], [8.713, 6.103, 24.219], [3.461, 6.098, 24.222], [0.798, 7.853, 23.113], [4.606, 7.85, 24.644], [5.139, 1.087, 19.284], [4.611, 4.349, 24.646], [6.303, 2.785, 19.085], [6.047, 7.851, 23.116], [8.181, 8.109, 16.146], [4.935, 6.101, 22.834], [10.244, 4.145, 18.704], [2.164, 7.85, 24.589], [0.802, 4.354, 23.117], [9.013, 2.515, 18.831], [2.167, 9.608, 20.511], [9.857, 0.851, 24.638], [10.184, 9.604, 22.821], [5.836, 0.661, 17.339], [4.605, 0.845, 24.64], [2.215, 2.61, 22.633], [2.475, 10.004, 15.068], [8.516, 10.086, 18.434], [9.978, 9.634, 14.704], [5.104, 7.848, 19.186], [6.052, 4.353, 23.121], [3.489, 4.258, 20.832], [2.409, 2.532, 20.465], [10.893, 0.488, 17.122], [4.938, 2.603, 22.833], [2.211, 9.601, 22.63], [9.861, 4.352, 24.64], [6.047, 0.851, 23.114], [1.486, 7.774, 21.064], [7.508, 6.415, 17.089], [2.168, 4.353, 24.595], [3.525, 0.749, 20.553], [10.185, 6.103, 22.83], [9.422, 3.731, 15.598], [10.828, 3.601, 16.755], [7.06, 9.721, 17.28], [0.61, 8.083, 16.908], [10.481, 7.73, 18.536], [4.602, 4.728, 15.744], [0.806, 9.695, 15.926], [7.613, 5.504, 12.44], [7.253, 9.864, 13.096], [5.991, 8.07, 17.345], [3.84, 2.654, 18.971], [6.397, 1.645, 15.106], [9.314, 5.831, 12.837], [8.793, 7.207, 18.594], [3.888, 6.33, 19.64], [8.775, 7.995, 20.936], [3.823, 9.42, 12.806], [4.132, 4.928, 17.473], [4.975, 2.962, 15.602], [6.76, 2.232, 13.546], [6.326, 1.006, 20.971], [6.274, 5.484, 15.775], [9.383, 5.346, 14.54], [10.956, 9.292, 19.292], [8.202, 8.708, 14.285], [9.303, 7.6, 13.156], [3.372, 5.416, 14.391]]}, "run_times": ["melt and quench of 2 cells with the learned potential PET-MAD, 64 runs (171 atoms): 3,231 to 6,951 s each on 4 vCPUs (AMD EPYC).", "r²SCAN relaxation, 127 runs (171 atoms): 97 to 907 s each on 16 vCPUs (AMD EPYC, Intel Xeon).", "HSE06 single point, 4 runs (171 atoms): 388 to 1,281 s each on 16 vCPUs (AMD EPYC, Intel Xeon)."]}